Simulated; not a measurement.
{"formula": "C4H14F2N2O10P2U2", "space_group": "P-1", "property": "point defect", "of": {"defect": "H vacancy", "site": ["H", "2i", 0.2718, 0.3609, -0.0226]}, "method": {"name": "r²SCAN+rVV10 supercell at one k-point, searched from several starting structures in PBEsol, corrected for its size, and set against HSE06's band edges", "program": "VASP 6.6.1, with our DFT code for the band edges and the permittivity, and pydefect 0.10.1 for the correction"}, "notes": ["The remaining notes are on the crystal's structure and ground state.", "Where empty 5f levels set the gap, that in r²SCAN+rVV10 can be far narrower than a hybrid functional's, and we haven't tested it against measurement.", "With spin–orbit coupling a gap in r²SCAN+rVV10 is usually too narrow, so it needn't be nearer the real one than the gap without."], "caution": "Some of these results are doubtful; see the notes after them.", "values": {"stable_charges": null, "transition_levels": null, "formation_energy_with_fermi_level_at_valence_band_top_eV": null, "formation_energy_with_fermi_level_in_mid_gap_eV": null}, "structure": {"cell": {"a": 6.563, "b": 6.883, "c": 9.009, "alpha": 102.76, "beta": 109.6, "gamma": 97.99}, "sites": [["N", "2i", 0.1791, 0.4077, 0.4887], ["H", "2i", 0.0664, 0.8024, 0.7272], ["H", "2i", 0.11, 0.7979, 0.5437], ["H", "2i", 0.1488, 0.4582, 0.7174], ["H", "2i", 0.2376, 0.4851, 0.4184], ["H", "2i", 0.2718, 0.3609, -0.0226], ["H", "2i", 0.2776, 0.3048, 0.5106], ["H", "2i", 0.3728, 0.6327, 0.7127], ["U", "2i", 0.3159, 0.882, 0.2558], ["C", "2i", 0.0578, 0.703, 0.6123], ["C", "2i", 0.1996, 0.551, 0.6466], ["P", "2i", 0.1807, 0.3303, 0.0927], ["O", "2i", 0.0728, 0.7191, 0.9901], ["O", "2i", 0.0797, 0.889, 0.3123], ["O", "2i", 0.2668, 0.5274, 0.2367], ["O", "2i", 0.2651, 0.1567, 0.1547], ["O", "2i", 0.4394, 0.1262, 0.7879], ["F", "2i", 0.5014, 0.1797, 0.4847]], "relaxed_in": "r²SCAN+rVV10", "starting_structure": "a measured one from the Crystallography Open Database"}, "ground_state": {"method": "r²SCAN+rVV10", "program": "our DFT code", "energy_above_hull_meV_per_atom": 126, "magnetic_order": "none"}, "notes_on_the_results": {"notes": ["Those differ slightly, which adds to the error of any difference between the runs, and can by itself fail a check.", "Charges from +3 to −1 were calculated, in a supercell of 108 atoms whose images lie 9.6 Å apart. There, at one mean-value k-point, away from Γ, VASP relaxed ten defect structures with PBEsol, and then, with r²SCAN+rVV10, the best at each charge that the defect held. A relaxation stops, often at its first step in the second functional, once it is predicted to gain under 4 meV more in the first or 8 meV in the second, and that gain is counted. One that runs out of steps may have up to 50 meV left. The size correction (after Kumagai and Oba) uses a static permittivity of 4.2 to 8.1 by axis. Of two sites it is on the one that is lowest at a charge of +1, by 0.07 eV in PBEsol. Its other charges were started only there, and on another site its levels may differ. Of the seven sites that H has, only three were calculated.", "The band edges are HSE06's, by our DFT code, 4.5 eV apart. Aligned by the mean electrostatic potential, HSE06's valence-band top lies 0.71 eV below r²SCAN+rVV10's, and its conduction-band bottom 1.03 eV above r²SCAN+rVV10's, whose gap is 2.73 eV with the supercell's settings. These values leave out spin–orbit coupling, which narrows the ground state's gap by 0.27 eV. Unless it is said below, a deep level stays put while those edges move, so its depth changes by that edge's shift.", "The defect's levels aren't settled, since at a charge of +2 and 0 a run didn't finish or didn't settle.", "The study goes on without counting those runs of the defect, so none of the numbers below is settled. That leaves no calculated state at a charge of +2, though one there may be stable. It may lie far lower, so any formation energy below may be far too high, and any charge beyond those that were calculated is a guess. As the Fermi level rises through the gap, the defect's charge goes from +1 to 0, then −1. (+1/0) lies 3.00 eV above the valence-band top and 1.48 eV below the conduction-band bottom: its electron traps itself on a single U (one with 2 F and 5 O neighbours). That comes from the closed shell's own orbital, counted from the band edge, which avoids the self-interaction that spreads such a carrier. This level moves with that edge, so HSE06's shift is no part of its depth. (0/−1) isn't settled: it comes out 3.38 eV above the valence-band top and 1.10 eV below the conduction-band bottom, but would move towards the trapped electron's level by as much as that one is too deep. The crossing (+1/−1) doesn't depend on that, and lies 3.19 eV above the valence-band top.", "At a charge of +1, its nearest P (at first 1.40 Å away) moves about 0.4 Å outwards. At a charge of −1, its nearest P (at first 1.40 Å away) moves about 0.2 Å inwards. At a charge of 0 the defect has the trapped electron. 98% of its orbital is on one U. The U's 5 bonds to O, of 1.79 to 2.43 Å, lengthen by between 0.03 and 0.14 Å, and its 2 bonds to F, of 2.36 Å, lengthen by 0.07 Å.", "Formation energy, not settled: 0.85 eV with the Fermi level in mid-gap (−1.39 eV at the valence-band top and 0.51 eV at the conduction-band bottom), with a chemical potential, counted from the element at 0 K, of −0.32 eV for H, in equilibrium with elemental C, solid CH₄ from the Materials Project, solid H₂O from the Materials Project, solid UO₂ from our own calculations, solid U₃F₁₂·H₂O from the Materials Project, solid U(PO₄)F (structure by analogy) and solid (NH₄)₂HPO₄ from the Materials Project. By these energies the crystal can't form from F₂, H₂, N₂ and O₂ at 1000 K and 1 bar (−1.09 eV for F, −0.71 eV for H, −1.03 eV for N and −1.10 eV for O), so, of the growths that its competing phases allow, the one that needs the least of those gases is taken, whether or not it is the best. Where the energy is below zero, the defect would form until it had moved the Fermi level. These energies put the crystal 126 meV per atom above its competing phases of other formulas, so it is taken as level with them, which narrows the chemical potentials' range or fixes them.", "At a charge of 0 the defect can capture a hole from the valence-band top, which frees 3.00 eV. Its luminescence isn't settled, since its levels aren't, so these numbers are only for information. The atoms then move, by 2.6 amu^½ Å in mass-weighted distance, and give 0.84 eV to phonons, so the emission peaks at 2.15 eV. Of that relaxation, 0.34 eV is the correction for the cell's size, mostly for the ions' polarisation beyond it. The motion and its forces are only those within the cell. By the forces that set off that motion, the phonons' mean energy is 89 meV, and so the Huang–Rhys factor is 9.5. That makes the band 0.65 eV wide at half its height in the cold, and 0.67 eV at 300 K. The two states' parabolas cross 1.4 eV up, which is the classical barrier to capture without light. Any error in HSE06's gap passes into these energies.", "At a charge of +2 and 0 at least one starting structure didn't settle, or rearranged the whole cell, and is left out. It didn't settle on every site, so a lower one may have been missed. Much of the conduction-band bottom lies on U, whose 5f levels r²SCAN+rVV10 misplaces, so the defect's levels are less sure than usual."], "on_the_method": {"known_error": "This sort of defect wasn't checked systematically, but donors' levels deeper than 0.1 eV were 0.4 eV from measured ones on average, and anion vacancies' 0.6 eV; formation energies were 0.5 eV off for Schottky and Frenkel pairs, nearly all in halides, and a like calculation of neutral oxygen vacancies was 0.8 eV off."}}, "run_times": {"this_property": ["Our DFT code, r²SCAN single point, 2 runs (36 atoms): 11 s (36 k-points) and 25 s (120 k-points) on 16 vCPUs (AMD EPYC).", "Our DFT code, r²SCAN single point with band energies, 2 runs (36 atoms, 36 k-points): 22 s (bands at 105 k-points) and 24 s (bands at 46 k-points) on 16 vCPUs (AMD EPYC).", "Our DFT code, HSE06 single point with band energies (36 atoms, 36 k-points, bands at 2 k-points): 3.0 min on 32 vCPUs (AMD EPYC).", "Our DFT code, r²SCAN single point with band energies (36 atoms, 60 k-points, bands at 4 k-points): 14 s on 16 vCPUs (AMD EPYC).", "Our DFT code, r²SCAN DFPT Γ-point phonons, permittivity and Born charges with their ground state (36 atoms, 48 k-points, 4×4×4 k-mesh for the field's response in a reduced basis): 44 min on 16 vCPUs (AMD EPYC).", "pydefect, finite-size charge corrections, 16 runs: 2 to 4 s each on 4 vCPUs, summing to 42 s.", "Its runs, timed or not, include those on the perfect crystal, and any on an element, but not those behind its hull of competing phases."]}}